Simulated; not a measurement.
{"formula": "Rb3VO(CO3)(O2)2", "space_group": "Cm", "property": "phonon spectrum", "method": {"name": "harmonic phonons by finite displacements in r²SCAN", "program": "The DFT code for the forces and phonopy 4.13 for the interpolation, with our own scripts for the force constants and sums", "known_error": "In our tests of r²SCAN on insulators without moments, the highest optical frequency at Γ, without any longitudinal shift, was typically 1.3% from the measured one (91 crystals) and the entropy at 298 K 1.2% (62), with nine in ten within about 6 and 4%, but one soft polar mode was 30% too low."}, "notes": ["The force constants are from frozen waves at 6 distinct wavevectors, on a superlattice that is at least 11 Å across.", "The LO–TO splitting is from Born charges and ε∞ found by perturbation theory with r²SCAN.", "The optical frequencies at Γ are without the shift of the longitudinal modes.", "The sums over the modes are given whether or not the crystal survives to each temperature, and leave out anharmonicity and thermal expansion.", "An instability between the calculated wavevectors could be missed, as could a weak one to a uniform strain.", "The Debye temperature is that of a Debye spectrum with the same mean frequency, and can lie far from the usual one, which rests on the sound waves.", "The dispersion's lines are in the reciprocal axes of the conventional cell, and run from Γ up to the wave that doubles the primitive cell. A point with * is interpolated, which is least sure for the lowest branches, and can make a real mode imaginary. At ζ = 0 the longitudinal modes have their shift for that direction.", "Wavevectors q are in the reciprocal axes of the conventional cell. After ≡ comes the shortest equivalent one.", "The remaining notes are on the crystal's structure and ground state.", "In a chromate or an alkali metal's vanadate, the gap in r²SCAN can be too wide, as four were by 15 to 23% in our tests."], "structure": {"cell": {"a": 9.122, "b": 9.632, "c": 5.845, "beta": 122.93}, "sites": [["Rb", "2a", 0, 0, 0], ["Rb", "4b", 0.0328, 0.282, 0.5473], ["V", "2a", 0.4025, 0, 0.9114], ["C", "2a", 0.7346, 0, 0.252], ["O", "2a", 0.2982, 0, 0.581], ["O", "2a", 0.6387, 0, 0.3513], ["O", "2a", 0.6465, 0, 0.9827], ["O", "2a", 0.8986, 0, 0.3937], ["O", "4b", 0.2925, 0.1334, -0.0013], ["O", "4b", 0.4251, 0.199, 0.9722]], "relaxed_in": "r²SCAN", "starting_structure": "a calculated one from the Open Quantum Materials Database"}, "values": {"has_imaginary_modes": false, "highest_frequency_cm-1": 1619, "optical_frequencies_at_gamma_cm-1": [57, 61, 74, 74, 80, 87, 94, 105, 118, 126, 140, 140, 160, 182, 204, 222, 259, 293, 301, 302, 325, 334, 380, 441, 492, 605, 641, 686, 732, 844, 933, 938, 963, 1059, 1351, 1575], "highest_longitudinal_frequency_at_gamma_cm-1": 1619, "frequencies_at_zone_boundary_cm-1": {"q = (1, 0, 0) ≡ (0, 1, 0)": [36, 42, 52, 58, 68, 75, 78, 81, 92, 93, 106, 107, 121, 140, 144, 163, 187, 202, 228, 259, 285, 302, 305, 331, 333, 383, 439, 497, 622, 642, 687, 733, 844, 935, 945, 964, 1060, 1351, 1593], "q = (1/2, 1/2, 0)": [38, 46, 52, 56, 59, 73, 81, 84, 89, 100, 106, 111, 124, 138, 141, 171, 184, 208, 225, 257, 288, 301, 303, 325, 334, 388, 443, 494, 615, 645, 686, 736, 844, 936, 945, 967, 1060, 1353, 1602], "q = (1, 0, 1/2)": [42, 46, 58, 60, 67, 70, 74, 83, 91, 94, 100, 114, 130, 138, 140, 164, 190, 212, 225, 253, 285, 300, 303, 322, 342, 388, 438, 494, 609, 650, 688, 732, 844, 940, 944, 965, 1059, 1364, 1588], "q = (1/2, 1/2, 1/2)": [43, 51, 56, 60, 66, 73, 75, 78, 89, 103, 106, 114, 129, 138, 145, 162, 191, 205, 228, 257, 287, 301, 303, 326, 341, 380, 441, 492, 610, 644, 689, 732, 844, 940, 948, 964, 1060, 1369, 1575], "q = (0, 0, 1/2)": [48, 53, 55, 61, 66, 70, 71, 77, 96, 104, 111, 111, 124, 138, 144, 166, 194, 211, 229, 254, 286, 301, 306, 323, 338, 386, 440, 494, 609, 642, 688, 732, 844, 940, 953, 967, 1060, 1378, 1576]}, "dispersion_cm-1": {"(ζ, 0, 0)": {"ζ = 0": [0, 0, 0, 57, 61, 74, 77, 87, 92, 105, 110, 118, 128, 140, 152, 160, 185, 204, 222, 259, 293, 302, 302, 325, 334, 391, 441, 493, 605, 648, 686, 738, 844, 938, 938, 968, 1060, 1354, 1618], "ζ = 1/2*": [33, 39, 49, 56, 67, 74, 78, 87, 92, 98, 106, 111, 126, 139, 142, 167, 184, 209, 225, 257, 288, 301, 303, 326, 334, 390, 441, 494, 613, 645, 686, 737, 844, 938, 941, 967, 1061, 1353, 1608], "ζ = 1": [36, 42, 52, 58, 68, 75, 78, 81, 92, 93, 106, 107, 121, 140, 144, 163, 187, 202, 228, 259, 285, 302, 305, 331, 333, 383, 439, 497, 622, 642, 687, 733, 844, 935, 945, 964, 1060, 1351, 1593]}, "(0, ζ, 0)": {"ζ = 0": [0, 0, 0, 57, 61, 74, 75, 80, 94, 94, 107, 121, 126, 140, 148, 180, 182, 204, 226, 259, 294, 301, 302, 325, 336, 380, 446, 492, 630, 641, 686, 732, 846, 933, 952, 963, 1059, 1351, 1575], "ζ = 1/2*": [25, 34, 51, 58, 67, 72, 75, 78, 87, 92, 106, 117, 122, 140, 147, 171, 184, 203, 227, 259, 289, 302, 303, 328, 334, 381, 443, 495, 626, 641, 686, 732, 845, 934, 949, 964, 1059, 1351, 1584], "ζ = 1": [36, 42, 52, 58, 68, 75, 78, 81, 92, 93, 106, 107, 121, 140, 144, 163, 187, 202, 228, 259, 285, 302, 305, 331, 333, 383, 439, 497, 622, 642, 687, 733, 844, 935, 945, 964, 1060, 1351, 1593]}, "(0, 0, ζ)": {"ζ = 0": [0, 0, 0, 57, 62, 74, 77, 83, 87, 97, 105, 118, 139, 140, 159, 160, 188, 208, 222, 259, 293, 302, 305, 325, 334, 382, 441, 494, 605, 641, 687, 734, 844, 938, 952, 971, 1062, 1377, 1583], "ζ = 1/4*": [34, 36, 54, 60, 69, 69, 78, 81, 83, 99, 103, 115, 136, 138, 149, 163, 192, 209, 226, 256, 290, 302, 305, 324, 336, 384, 441, 494, 607, 641, 688, 732, 844, 939, 953, 969, 1061, 1377, 1580], "ζ = 1/2": [48, 53, 55, 61, 66, 70, 71, 77, 96, 104, 111, 111, 124, 138, 144, 166, 194, 211, 229, 254, 286, 301, 306, 323, 338, 386, 440, 494, 609, 642, 688, 732, 844, 940, 953, 967, 1060, 1378, 1576]}}, "density_of_states": {"bin_width_cm-1": 100, "percent_of_modes": [25, 18, 10, 13, 5, 0, 8, 3, 3, 8, 3, 0, 0, 3, 0, 2, 0]}, "mean_frequency_cm-1": 400, "mean_frequency_by_element_cm-1": {"Rb": 81, "V": 396, "C": 996, "O": 446}, "debye_temperature_of_the_mean_frequency_K": 768, "widest_gap_cm-1": 289, "branch_groups": [{"branches": 17, "range_cm-1": [0, 194], "kinetic_energy_percent": {"Rb": 52, "O": 39}}, {"branches": 1, "range_cm-1": [202, 212], "kinetic_energy_percent": {"O": 95}}, {"branches": 1, "range_cm-1": [222, 230], "kinetic_energy_percent": {"O": 97}}, {"branches": 1, "range_cm-1": [253, 259], "kinetic_energy_percent": {"O": 93}}, {"branches": 1, "range_cm-1": [285, 294], "kinetic_energy_percent": {"O": 90}}, {"branches": 2, "range_cm-1": [300, 306], "kinetic_energy_percent": {"O": 89}}, {"branches": 2, "range_cm-1": [322, 342], "kinetic_energy_percent": {"O": 92}}, {"branches": 1, "range_cm-1": [380, 391], "kinetic_energy_percent": {"O": 71, "V": 26}}, {"branches": 1, "range_cm-1": [438, 446], "kinetic_energy_percent": {"O": 95}}, {"branches": 1, "range_cm-1": [492, 497], "kinetic_energy_percent": {"O": 90}}, {"branches": 1, "range_cm-1": [605, 630], "kinetic_energy_percent": {"O": 55, "V": 45}}, {"branches": 1, "range_cm-1": [641, 652], "kinetic_energy_percent": {"O": 64, "V": 35}}, {"branches": 1, "range_cm-1": [686, 689], "kinetic_energy_percent": {"O": 92}}, {"branches": 1, "range_cm-1": [731, 738], "kinetic_energy_percent": {"O": 92}}, {"branches": 1, "range_cm-1": [844, 846], "kinetic_energy_percent": {"C": 78, "O": 22}}, {"branches": 2, "range_cm-1": [933, 953], "kinetic_energy_percent": {"O": 89, "V": 11}}, {"branches": 1, "range_cm-1": [963, 971], "kinetic_energy_percent": {"O": 94}}, {"branches": 1, "range_cm-1": [1059, 1062], "kinetic_energy_percent": {"O": 96}}, {"branches": 1, "range_cm-1": [1351, 1379], "kinetic_energy_percent": {"C": 68, "O": 31}}, {"branches": 1, "range_cm-1": [1572, 1619], "kinetic_energy_percent": {"C": 72, "O": 28}}], "zero_point_energy_meV_per_atom": 74.4, "vibrational_free_energy_meV_per_atom": {"50 K": 74, "100 K": 70, "200 K": 55, "298 K": 32, "600 K": -73, "1000 K": -265}, "vibrational_entropy_J_per_K_mol_atoms": {"50 K": 3.9, "100 K": 9.8, "200 K": 19.0, "298 K": 25.8, "600 K": 40.0, "1000 K": 51.8}, "isochoric_heat_capacity_J_per_K_mol_atoms": {"50 K": 6.2, "100 K": 10.9, "200 K": 15.6, "298 K": 18.3, "600 K": 22.2, "1000 K": 23.8}, "isochoric_specific_heat_at_298_K_J_per_g_K": 0.531, "mean_on_site_force_constant_N_per_m": {"Rb": 40, "V": 708, "C": 891, "O": 298}, "rms_displacement_along_one_axis_at_298_K_Å": {"Rb": 0.151, "V": 0.118, "C": 0.124, "O": 0.148}, "rms_displacement_along_one_axis_at_0_K_Å": {"Rb": 0.054, "V": 0.045, "C": 0.058, "O": 0.069}, "rms_displacement_by_axis_at_298_K_Å": {"Rb": {"a": 0.167, "b": 0.143, "c": 0.141}, "V": {"a": 0.122, "b": 0.125, "c": 0.112}, "C": {"a": 0.121, "b": 0.127, "c": 0.125}, "O": {"a": 0.148, "b": 0.154, "c": 0.144}}}, "ground_state": {"method": "r²SCAN", "program": "dft", "energy_above_hull_meV_per_atom": 51, "magnetic_order": "none"}, "notes_on_the_results": {"notes": ["The zone's boundary is listed only where a wave doubles the cell. The softest mode there has 61% of its kinetic energy on Rb, 26% on O and 12% on V, and moves the atoms mostly along a. O moves furthest."]}, "run_times": {"this_property": ["r²SCAN single point, 47 runs (13 atoms, 96 k-points): 21 to 28 s each on 4 vCPUs (AMD EPYC), summing to 19 min.", "r²SCAN single point, 147 runs (26 atoms, 48 k-points): 9 to 21 s each on 16 vCPUs (AMD EPYC), summing to 34 min.", "r²SCAN DFPT permittivity and Born charges with their ground state (13 atoms, 75 k-points, further k-points of its own for the field's response): 18 s on 16 vCPUs (AMD EPYC).", "phonopy, phonon spectrum and thermal properties from given force constants (13 atoms): 5 s on 4 vCPUs (AMD EPYC).", "phonopy, phonon density of states from given force constants (13 atoms): 3 s on 4 vCPUs (AMD EPYC).", "phonopy, phonon dispersion from given force constants (13 atoms): 2 s on 4 vCPUs (AMD EPYC).", "Together these used 10 vCPU-hours."]}}